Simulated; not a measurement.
{"formula": "Ca6InGa2", "space_group": "Immm", "property": "plasma frequency and Fermi velocity", "method": {"name": "r²SCAN", "program": "The DFT code and BoltzTraP2 26.3.1", "known_error": "In our tests on 28 metals, its plasma frequencies missed the measured ones by 13% in the median and were mostly too high, most of all in the magnets Fe and FeSn, at 1.7 and 2.6 times the measured."}, "notes": ["BoltzTraP2 interpolated the bands from 1166 irreducible k-points. The sums over the Fermi surface are at 300 K, without spin–orbit coupling. The plasma frequency is Drude's, unscreened. All electrons are taken to have one mean free path λ, which isn't calculated. Correlations that make electrons heavier are left out.", "These are the figures of the magnetic order that is given, and can change much with that order."], "caution": "The crystal's structure or ground state is in some doubt; see the notes after the results.", "values": {"plasma_frequency_eV": 2.2, "rms_fermi_velocity_1e5_m_per_s": 2.83, "resistivity_times_mean_free_path_1e-16_ohm_m2": 34.3, "lowest_plasma_frequency_eV": 1.79, "highest_plasma_frequency_eV": 2.82, "resistivity_times_mean_free_path_along_best_axis_1e-16_ohm_m2": 29.0, "resistivity_times_mean_free_path_along_worst_axis_1e-16_ohm_m2": 38.3, "spin_polarisation_of_current_percent": -7}, "structure": {"cell": {"a": 9.996, "b": 10.159, "c": 11.15}, "sites": [["Ca", "8l", 0, 0.1909, 0.2495], ["Ca", "8m", 0.3148, 0, 0.336], ["Ca", "8n", 0.2817, 0.1808, 0], ["In", "2a", 0, 0, 0], ["In", "2c", 0.5, 0.5, 0], ["Ga", "4g", 0, 0.32, 0], ["Ga", "4j", 0.5, 0, 0.1145]], "relaxed_in": "r²SCAN", "starting_structure": "a calculated one from the Alexandria database"}, "ground_state": {"method": "r²SCAN", "program": "dft", "energy_above_hull_meV_per_atom": 34, "magnetic_order": "ferromagnetic", "kind_of_order_is_decided_in_this_method": false}, "notes_on_the_results": {"notes": ["The plasma frequency is 2.82 eV along b, 1.82 along a and 1.79 along c, with a root mean square of 2.20.", "The resistivity times λ is 29.0 × 10⁻¹⁶ Ω m² along b, 37.2 along c and 38.3 along a, with a harmonic mean of 34.3.", "The mean plasma frequency is 1.50 eV for the majority spin and 1.61 eV for the minority spin, which add in squares. In these sums the two spins have 0.47 and 0.26 states per eV and atom, with root-mean-square velocities of 2.40 and 3.47 × 10⁵ m/s. With one relaxation time, the current's spin polarisation is 7%, in favour of the minority spin.", "The remaining notes are on the crystal's structure and ground state.", "The magnetic order is undecided, since no order with opposed spins was tried. DFT often gives a metal weak moments that the real one lacks, so this one's may not be real."]}, "run_times": {"this_property": ["r²SCAN single point with band energies, 10 runs (18 atoms, 192 k-points, spin-polarised): from 94 s (bands at 27 k-points) to 6.0 min (bands at 320 k-points) on 16 vCPUs, summing to 38 min.", "BoltzTraP2, band interpolation and Boltzmann transport, 5 runs (18 atoms): from 3 s (19 bands, 27 irreducible k-points) to 13 s (20 bands, 1,166 irreducible k-points) on 4 vCPUs (AMD EPYC), summing to 28 s.", "Together these used 10 vCPU-hours."]}}